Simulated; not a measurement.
{"series": "Ions by the loss of H from SnHClₙ, in the gas", "what_changes": "the number of Cl ligands, n", "about": "These values are gathered from the members' own records, and the series may have further members that aren't given here. A pair of members is compared in the methods that have both. The methods disagree on it if two put it in opposite orders, each by more than any stated margin, and it's otherwise too close to tell if one is within that margin. Signs are counted likewise. A percentage is null where the mean size is within the margin. Agreement between methods doesn't show that they're right.", "quantities": [{"quantity": "the threshold at 0 K of dissociative attachment, with the electron on what is lost, in eV", "methods_and_checks": ["A threshold is the least energy that an electron has to bring for the parts at rest, with no barrier or resonance calculated, and a negative one means that the step gives out energy. Single points in PySCF, in a triple-zeta basis with diffuse functions (quadruple zeta for CCSD(T)), on ωB97X-D3(BJ) structures, with a shared spin–orbit shift and, unless the value is vertical, zero-point energy. A member may never have been made. Each ion has the lowest form that any start reached. Other isomers weren't searched for, and may lie lower. Thresholds of attachment aren't checked against measurements."], "members": [{"member": "e⁻ + SnH → Sn + H⁻", "note": "One determinant may give only part of the spin–orbit lowering of the free Sn, so thresholds that produce it may be too high.", "ωB97M-V": 1.79, "PBE0-D3(BJ)": 1.88, "r²SCAN-D4": 1.85, "B2GP-PLYP-D3(BJ)": 1.94, "CCSD(T)": 1.79}, {"member": "e⁻ + SnHCl → SnCl + H⁻", "ωB97M-V": 1.74, "PBE0-D3(BJ)": 1.84, "r²SCAN-D4": 1.78, "B2GP-PLYP-D3(BJ)": 1.91, "CCSD(T)": 1.8}, {"member": "e⁻ + SnHCl2 → SnCl2 + H⁻", "ωB97M-V": 0.28, "PBE0-D3(BJ)": 0.44, "r²SCAN-D4": 0.45, "B2GP-PLYP-D3(BJ)": 0.38, "CCSD(T)": 0.28}, {"member": "e⁻ + SnHCl3 → SnCl3 + H⁻", "ωB97M-V": 2.18, "PBE0-D3(BJ)": 2.21, "r²SCAN-D4": 2.1, "B2GP-PLYP-D3(BJ)": 2.33, "CCSD(T)": 2.27}], "agreement": {"margin": 0.05, "all methods": {"on_each_member's_sign": {"agree": 4, "disagree": 0}, "on_each_pair's_order": {"agree": 5, "disagree": 0, "too_close_to_tell": 1}}, "PBE0-D3(BJ) against ωB97M-V": {"on_each_member's_sign": {"agree": 4, "disagree": 0}, "on_each_pair's_order": {"agree": 5, "disagree": 0, "too_close_to_tell": 1}, "mean_difference": 0.095, "mean_absolute_difference_as_percent_of_the_mean_size": 6.3, "mean_absolute_difference_in_changes_between_members_as_percent_of_their_mean_size": 7.0}, "r²SCAN-D4 against ωB97M-V": {"on_each_member's_sign": {"agree": 4, "disagree": 0}, "on_each_pair's_order": {"agree": 5, "disagree": 0, "too_close_to_tell": 1}, "mean_difference": 0.0475, "mean_absolute_difference_as_percent_of_the_mean_size": 5.8, "mean_absolute_difference_in_changes_between_members_as_percent_of_their_mean_size": 13.4}, "B2GP-PLYP-D3(BJ) against ωB97M-V": {"on_each_member's_sign": {"agree": 4, "disagree": 0}, "on_each_pair's_order": {"agree": 5, "disagree": 0, "too_close_to_tell": 1}, "mean_difference": 0.142, "mean_absolute_difference_as_percent_of_the_mean_size": 9.5, "mean_absolute_difference_in_changes_between_members_as_percent_of_their_mean_size": 3.7}, "CCSD(T) against ωB97M-V": {"on_each_member's_sign": {"agree": 4, "disagree": 0}, "on_each_pair's_order": {"agree": 5, "disagree": 0, "too_close_to_tell": 1}, "mean_difference": 0.0375, "mean_absolute_difference_as_percent_of_the_mean_size": 2.5, "mean_absolute_difference_in_changes_between_members_as_percent_of_their_mean_size": 5.7}}}, {"quantity": "the threshold at 0 K of dissociative ionisation, in eV", "methods_and_checks": ["A threshold is the least energy that an electron has to bring for the parts at rest, with no barrier or resonance calculated, and a negative one means that the step gives out energy. Single points in PySCF, in a triple-zeta basis with diffuse functions (quadruple zeta for CCSD(T)), on ωB97X-D3(BJ) structures, with a shared spin–orbit shift and, unless the value is vertical, zero-point energy. A member may never have been made. Each ion has the lowest form that any start reached. Other isomers weren't searched for, and may lie lower. The check that follows covers only the members that are marked as within it. On 16 measured thresholds of dissociative ionisation (of halomethanes, three hydrides and three carbonyls), ωB97M-V is off by a mean of 0.25 eV (2.1%), which passes the limit of 3% that was set beforehand, as do its trends."], "members": [{"member": "e⁻ + SnH → Sn⁺ + H + 2 e⁻", "ωB97M-V": 9.59, "PBE0-D3(BJ)": 9.62, "r²SCAN-D4": 9.78, "B2GP-PLYP-D3(BJ)": 9.51, "CCSD(T)": 9.65}, {"member": "e⁻ + SnHCl → SnCl⁺ + H + 2 e⁻", "ωB97M-V": 9.66, "PBE0-D3(BJ)": 9.61, "r²SCAN-D4": 9.7, "B2GP-PLYP-D3(BJ)": 9.55, "CCSD(T)": 9.68}, {"member": "e⁻ + SnHCl2 → SnCl2⁺ + H + 2 e⁻", "ωB97M-V": 10.99, "PBE0-D3(BJ)": 10.87, "r²SCAN-D4": 10.95, "B2GP-PLYP-D3(BJ)": 10.86, "CCSD(T)": 11.0}, {"member": "e⁻ + SnHCl3 → SnCl3⁺ + H + 2 e⁻", "ωB97M-V": 11.61, "PBE0-D3(BJ)": 11.49, "r²SCAN-D4": 11.56, "B2GP-PLYP-D3(BJ)": 11.52, "CCSD(T)": 11.64}], "agreement": {"margin": 0.05, "all methods": {"on_each_member's_sign": {"agree": 4, "disagree": 0}, "on_each_pair's_order": {"agree": 5, "disagree": 1}}, "PBE0-D3(BJ) against ωB97M-V": {"on_each_member's_sign": {"agree": 4, "disagree": 0}, "on_each_pair's_order": {"agree": 5, "disagree": 0, "too_close_to_tell": 1}, "mean_difference": -0.065, "mean_absolute_difference_as_percent_of_the_mean_size": 0.8, "mean_absolute_difference_in_changes_between_members_as_percent_of_their_mean_size": 7.0}, "r²SCAN-D4 against ωB97M-V": {"on_each_member's_sign": {"agree": 4, "disagree": 0}, "on_each_pair's_order": {"agree": 5, "disagree": 1}, "mean_difference": 0.035, "mean_absolute_difference_as_percent_of_the_mean_size": 0.8, "mean_absolute_difference_in_changes_between_members_as_percent_of_their_mean_size": 10.8}, "B2GP-PLYP-D3(BJ) against ωB97M-V": {"on_each_member's_sign": {"agree": 4, "disagree": 0}, "on_each_pair's_order": {"agree": 5, "disagree": 0, "too_close_to_tell": 1}, "mean_difference": -0.103, "mean_absolute_difference_as_percent_of_the_mean_size": 1.0, "mean_absolute_difference_in_changes_between_members_as_percent_of_their_mean_size": 2.3}, "CCSD(T) against ωB97M-V": {"on_each_member's_sign": {"agree": 4, "disagree": 0}, "on_each_pair's_order": {"agree": 5, "disagree": 0, "too_close_to_tell": 1}, "mean_difference": 0.03, "mean_absolute_difference_as_percent_of_the_mean_size": 0.3, "mean_absolute_difference_in_changes_between_members_as_percent_of_their_mean_size": 2.2}}}, {"quantity": "the threshold at 0 K of dissociative attachment, with the electron on what remains, in eV", "methods_and_checks": ["A threshold is the least energy that an electron has to bring for the parts at rest, with no barrier or resonance calculated, and a negative one means that the step gives out energy. Single points in PySCF, in a triple-zeta basis with diffuse functions (quadruple zeta for CCSD(T)), on ωB97X-D3(BJ) structures, with a shared spin–orbit shift and, unless the value is vertical, zero-point energy. A member may never have been made. Each ion has the lowest form that any start reached. Other isomers weren't searched for, and may lie lower. Thresholds of attachment aren't checked against measurements."], "members": [{"member": "e⁻ + SnH → Sn⁻ + H", "ωB97M-V": 1.44, "PBE0-D3(BJ)": 1.22, "r²SCAN-D4": 1.17, "B2GP-PLYP-D3(BJ)": 1.33, "CCSD(T)": 1.28}, {"member": "e⁻ + SnHCl → SnCl⁻ + H", "ωB97M-V": 1.2, "PBE0-D3(BJ)": 1.04, "r²SCAN-D4": 1.01, "B2GP-PLYP-D3(BJ)": 1.12, "CCSD(T)": 1.15}, {"member": "e⁻ + SnHCl2 → SnCl2⁻ + H", "ωB97M-V": -0.55, "PBE0-D3(BJ)": -0.59, "r²SCAN-D4": -0.53, "B2GP-PLYP-D3(BJ)": -0.67, "CCSD(T)": -0.58}, {"member": "e⁻ + SnHCl3 → SnCl3⁻ + H", "ωB97M-V": -1.15, "PBE0-D3(BJ)": -1.2, "r²SCAN-D4": -1.2, "B2GP-PLYP-D3(BJ)": -1.29, "CCSD(T)": -1.14}], "agreement": {"margin": 0.05, "all methods": {"on_each_member's_sign": {"agree": 4, "disagree": 0}, "on_each_pair's_order": {"agree": 6, "disagree": 0}}, "PBE0-D3(BJ) against ωB97M-V": {"on_each_member's_sign": {"agree": 4, "disagree": 0}, "on_each_pair's_order": {"agree": 6, "disagree": 0}, "mean_difference": -0.117, "mean_absolute_difference_as_percent_of_the_mean_size": 10.8, "mean_absolute_difference_in_changes_between_members_as_percent_of_their_mean_size": 6.8}, "r²SCAN-D4 against ωB97M-V": {"on_each_member's_sign": {"agree": 4, "disagree": 0}, "on_each_pair's_order": {"agree": 6, "disagree": 0}, "mean_difference": -0.122, "mean_absolute_difference_as_percent_of_the_mean_size": 12.2, "mean_absolute_difference_in_changes_between_members_as_percent_of_their_mean_size": 10.6}, "B2GP-PLYP-D3(BJ) against ωB97M-V": {"on_each_member's_sign": {"agree": 4, "disagree": 0}, "on_each_pair's_order": {"agree": 6, "disagree": 0}, "mean_difference": -0.112, "mean_absolute_difference_as_percent_of_the_mean_size": 10.4, "mean_absolute_difference_in_changes_between_members_as_percent_of_their_mean_size": 2.0}, "CCSD(T) against ωB97M-V": {"on_each_member's_sign": {"agree": 4, "disagree": 0}, "on_each_pair's_order": {"agree": 6, "disagree": 0}, "mean_difference": -0.0575, "mean_absolute_difference_as_percent_of_the_mean_size": 5.8, "mean_absolute_difference_in_changes_between_members_as_percent_of_their_mean_size": 5.6}}}]}